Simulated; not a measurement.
{"subject": "A step of wet etching: the Sn–O bond of Sn(OH)₃–OSn(OH)₃, attacked in water by HCl, with 3 further water molecules", "context": "The cluster is a free molecule that stands for one site of SnO₂, with no lattice to hold it. A metal starts with at most four neighbours here, fewer than it has in many solids, and so may react far more easily than its film. Its levels include its uptake of water, which is taken to be fast, so they aren't like for like with a nonmetal's. It can take up only the case's own few waters, which it shares with any second metal, so it may still have too few. The etchant is met in hydrochloric acid and the SC-2 clean. Clusters and etchants are crossed systematically, so this needn't be a workable etch, and one step's rate isn't a film's etch rate.", "cluster_smiles": "[OH][Sn]([OH])([OH])[O:2][Sn:1]([OH])([OH])[OH]", "etchant_smiles": "[ClH:3]", "numbered_atoms": "1 is the centre, 2 leaves it, and 3 or an atom like it attacks. Protons on N, O, S and halogens are free to move, so the names are of the starting forms.", "total_charge": 0, "method": {"search": "A learned potential (OrbMol-v2), with a correction for the solvent that we fitted to DFT, searched at random for the complexes, intermediates and saddles, with protons passing directly or by way of the other molecules. It kept only paths on which the named etchant breaks the named bond, though a water may bind the centre too, and which leave the cluster's other bonds whole. So an attack by another of the molecules, on another bond or on a capping group may be faster. It also left out structures with a further bridge to a metal, which can be much lower. Most of that search ran on a quicker network that we taught to copy the potential, which then refined the lowest. A second search tried more of the waters on each metal, and other ways of sharing them and their protons, at the minima and saddles of the likelier paths, and a third did so again at those that then seemed to decide the barrier. DFT converged those that seemed clearly lower, and ωB97M-V chose among them. B3LYP-D4 binds each of a metal's ligands about 10 kJ/mol more weakly than ωB97M-V. That, and its liking for H₃O⁺, were then allowed for in choosing those forms, the paths and the side wells. All structures are closed shells, so no path by way of radicals, or of the solid's own electrons and holes, was searched.", "structures_and_vibrations": "B3LYP-D4 in PySCF, in a C-PCM continuum of water with SMD's radii (but at least 2 Å for metals), then converged the lowest candidates, followed each saddle downhill to both its ends by relaxations in short steps, and gave the vibrations, by differences of its forces. Its basis is def2-SVP on H to F, and def2-TZVP on heavier atoms without the main groups' f functions, with diffuse functions on N, chalcogens and halogens. Every structure, vibration and energy here is from DFT or beyond. ", "energies": "Final energies are single points by PySCF, in the def2-TZVPD basis with density fitting, in SMD's continuum of water at 25 °C, with SMD18's radii for Br and I and at least 2 Å for each metal. Elements past Kr have def2's scalar-relativistic core potentials, and there is no other relativity, no spin–orbit coupling and no counterpoise correction. The second continuum is C-PCM, with 1.2 times the van der Waals radii (1.32 Å for H, and at least 2.4 Å for metals) and no surface tensions. The values in a vacuum are on the same structures. There most ions with two or more negative charges don't bind their last electrons, which only the basis holds in. CCSD(T) is a composite estimate of its basis limit in a vacuum, with ωB97M-V's solvation energy added: Hartree–Fock in quadruple zeta, MP2's correlation extrapolated from triple and quadruple zeta (both by PySCF), and Psi4's DLPNO-CCSD(T) less its local MP2 in triple zeta, with its normal cut-offs, but for a tight one on pairs and looser ones on triples. The bases are jun-cc-pV(n+d)Z for H, B to F and Al to Cl, cc-pwCVnZ for the d block, and aug-cc-pwCVnZ less its highest diffuse shell for the heavier p block, with core potentials from Cu on. The d block's outer cores and the heavier p block's d shells are correlated, and other cores are frozen. On 14 small reactions of ours, the local approximation was 0.014 eV (0.6% of their mean size) from canonical CCSD(T) on average, and at most 0.04 eV (3%), and bound every complex a little too weakly.", "charges_and_bond_orders": "Charges, Wiberg's bond orders (both in intrinsic atomic orbitals) and frontier levels are ωB97M-V's in SMD. Atoms are numbered by their lines in that point's own structure, and angles are in degrees.", "free_energies": "A free energy adds to each method's energy the zero-point and thermal terms of a rigid rotor and harmonic oscillator, with Grimme's free-rotor entropy for soft modes, at 1 mol/L. Each state is the lowest arrangement that was found for it, with no symmetry number or entropy of conformers, so values are for one bond. Changes of conformer and of hydrogen bonds, the moves of protons away from an intermediate's centre or within the reactants' and products' complexes, and a metal's uptake of water are all taken to be fast.", "barriers_and_rates": "The barrier is the largest rise in free energy along the path, from the separate reactants, their complex, or any intermediate that is reached before that rise's top. B3LYP-D4, with estimated thermal terms, judges which minima off the path are so reached. But where such a minimum seemed deep enough to raise the barrier, and its way in lay within about 30 kJ/mol of that top, ωB97M-V at 25 °C settles it for all methods. Every method's barrier is along the path that is lowest by ωB97M-V, which needn't be its own lowest. Rates are Eyring's, with no tunnelling or recrossing. The continuum is that of pure water at 25 °C at every temperature, which is a rough stand-in for a hot or concentrated bath, and its own entropy is counted in the energy. Bringing molecules together costs a gas's entropy here, so a barrier from the separate reactants probably grows too fast with temperature, by roughly 15 kJ/mol in 100 K, and these rates give no reliable activation energy."}, "known_errors": "These calculations missed their check against measurements, in every method. On 31 measured rates of molecules in water, ωB97M-V's barriers are 13 kJ/mol (17%) off on average, which is over a hundredfold in rate. It orders 49 of 53 clearly different pairs of molecules' rates rightly, but its differences are about as far off as the measured ones are large. Against 19 etch rates of Si, Ge and their compounds, each taken as one site's barrier, it's 27 kJ/mol (30%) off, and orders only 16 of 21 clear pairs rightly, so it doesn't predict selectivities. Its 22 activation energies are 30 kJ/mol (51%) too low on average. No molecule tested an oxidation, fluoride's attack on Si, or any bond of Si or Ge but Si–O, and nothing tested HfO₂, ZrO₂, a low-k film or any III–V compound but AlN. For metals, ωB97M-V's barriers are 15 kJ/mol (29%) too low on average for eight exchanges on dissolved Al and Ga. Against nine etch rates of metals' oxides they are 44 (54%) too low, and order only 8 of 14 clear pairs rightly. In our own tests, three new searches in place of the one, with an earlier and less thorough way of following them up, moved 102 barriers by 4 kJ/mol (6%) on average, 13 of them by over 10, and by at most 26. Converging and vibrating the structures again in a triple-zeta basis on every atom moved 21 smaller cases' barriers by 1.2 kJ/mol (1.4%) on average, and by at most 4. The forces leave out the grid's response. Adding it, on a finer grid, moved 34 structures' free energies by 0.3 kJ/mol on average (0.4% of a typical barrier), and by at most 3.", "separate_reactants": {"about": "The zero of every level is the cluster alone at 1 mol/L, and the etchant together with its waters at 1 mol/L, each in the continuum. That leaves out the coming together of Cl⁻ and H₃O⁺ from a dilute bath, whose free energy is +22 kJ/mol by ωB97M-V at 1 mol/L, from three waters round each. Its metal has taken up no more water there, so the other levels include any that it then binds.", "cluster": {"centre": "Sn6", "centre's_charge": 2.04, "centre's_neighbours": [{"atoms": "Sn6–O5", "group": "O(Sn), which leaves", "length_ang": 1.967, "bond_order": 0.71, "charge": -1.03, "hydrogen_bonds_accepted": 0}, {"atoms": "Sn6–O7", "group": "OH", "length_ang": 1.975, "bond_order": 0.72, "charge": -0.91, "hydrogen_bonds_accepted": 0, "angle_from_the_leaving_atom": 105}, {"atoms": "Sn6–O8", "group": "OH", "length_ang": 1.995, "bond_order": 0.66, "charge": -0.9, "hydrogen_bonds_accepted": 1, "angle_from_the_leaving_atom": 103}, {"atoms": "Sn6–O9", "group": "OH", "length_ang": 1.979, "bond_order": 0.71, "charge": -0.91, "hydrogen_bonds_accepted": 0, "angle_from_the_leaving_atom": 114}], "highest_filled_eV": -11.376, "lowest_empty_eV": -0.592}, "etchant_with_its_waters": {"molecules": "Cl⁻ + H₃O⁺ + 2 H₂O", "highest_filled_eV": -9.665}}, "mechanism": "binding first: the metal takes a new group, beside its waters or in place of one, and the bond breaks afterwards", "lowest_path_found": [{"point": "the reactants' complex", "molecules": "Sn₂H₁₃O₁₀⁺ + Cl⁻", "free_energy_at_25_C_kJ_per_mol": {"ωB97M-V": -97.3, "PBE0-D3(BJ)": -80.6, "r²SCAN-D4": -100.3, "LC-ωPBE-D3(BJ)": -92.5, "ωB97M-V in C-PCM": -110.1}, "energy_without_thermal_terms_by_ωB97M-V_kJ_per_mol": -171.8, "centre": "Sn6", "centre's_charge": 2.01, "centre's_neighbours": [{"atoms": "Sn6–O5", "group": "OH(Sn), which leaves", "length_ang": 2.164, "bond_order": 0.37, "charge": -0.85, "hydrogen_bonds_accepted": 0}, {"atoms": "Sn6–O7", "group": "OH", "length_ang": 2.023, "bond_order": 0.58, "charge": -0.87, "hydrogen_bonds_accepted": 1, "angle_from_the_leaving_atom": 83}, {"atoms": "Sn6–O8", "group": "OH", "length_ang": 2.024, "bond_order": 0.63, "charge": -0.95, "hydrogen_bonds_accepted": 0, "angle_from_the_leaving_atom": 177}, {"atoms": "Sn6–O9", "group": "OH", "length_ang": 2.02, "bond_order": 0.58, "charge": -0.87, "hydrogen_bonds_accepted": 1, "angle_from_the_leaving_atom": 83}, {"atoms": "Sn6–O13", "group": "OH", "length_ang": 1.991, "bond_order": 0.68, "charge": -0.93, "hydrogen_bonds_accepted": 0, "angle_from_the_leaving_atom": 83}]}, {"point": "saddle 1", "what": "Between the two ends of its descents, Sn6–Cl10 forms and H15 moves from O3 to O13.", "unstable_mode_per_cm": "74i", "that_mode_mostly_changes": ["Sn6–Cl10"], "free_energy_at_25_C_kJ_per_mol": {"ωB97M-V": -74.8, "PBE0-D3(BJ)": -53.8, "r²SCAN-D4": -77.7, "LC-ωPBE-D3(BJ)": -67.1, "ωB97M-V in C-PCM": -85.5}, "energy_without_thermal_terms_by_ωB97M-V_kJ_per_mol": -153.2, "centre": "Sn6", "centre's_charge": 1.94, "centre's_neighbours": [{"atoms": "Sn6–O5", "group": "OH(Sn), which leaves", "length_ang": 2.15, "bond_order": 0.37, "charge": -0.84, "hydrogen_bonds_accepted": 0}, {"atoms": "Sn6–O7", "group": "OH", "length_ang": 2.002, "bond_order": 0.66, "charge": -0.93, "hydrogen_bonds_accepted": 0, "angle_from_the_leaving_atom": 82}, {"atoms": "Sn6–O8", "group": "OH", "length_ang": 2.044, "bond_order": 0.55, "charge": -0.86, "hydrogen_bonds_accepted": 1, "angle_from_the_leaving_atom": 90}, {"atoms": "Sn6–O9", "group": "OH", "length_ang": 2.025, "bond_order": 0.63, "charge": -0.95, "hydrogen_bonds_accepted": 0, "angle_from_the_leaving_atom": 173}, {"atoms": "Sn6–Cl10", "group": "Cl", "length_ang": 3.304, "bond_order": 0.14, "charge": -0.74, "hydrogen_bonds_accepted": 2, "angle_from_the_leaving_atom": 70}, {"atoms": "Sn6–O13", "group": "OH", "length_ang": 2.033, "bond_order": 0.56, "charge": -0.89, "hydrogen_bonds_accepted": 1, "angle_from_the_leaving_atom": 82}], "other_changing_bonds": [{"atoms": "O3–H15", "length_ang": 1.029, "bond_order": 0.65}, {"atoms": "O13–H15", "length_ang": 1.567, "bond_order": 0.17}]}, {"point": "intermediate 1", "what": "an intermediate with the bond whole, and a new group other than water on the metal", "molecules": "Sn₂H₁₃O₁₀Cl", "free_energy_at_25_C_kJ_per_mol": {"ωB97M-V": -135.9, "PBE0-D3(BJ)": -112.4, "r²SCAN-D4": -137.4, "LC-ωPBE-D3(BJ)": -130.4, "ωB97M-V in C-PCM": -147.2}, "energy_without_thermal_terms_by_ωB97M-V_kJ_per_mol": -204.0, "centre": "Sn6", "centre's_charge": 1.85, "centre's_neighbours": [{"atoms": "Sn6–O5", "group": "OH(Sn), which leaves", "length_ang": 2.118, "bond_order": 0.42, "charge": -0.85, "hydrogen_bonds_accepted": 0}, {"atoms": "Sn6–O7", "group": "OH", "length_ang": 2.018, "bond_order": 0.62, "charge": -0.95, "hydrogen_bonds_accepted": 0, "angle_from_the_leaving_atom": 168}, {"atoms": "Sn6–O8", "group": "OH₂", "length_ang": 2.182, "bond_order": 0.35, "charge": -0.73, "hydrogen_bonds_accepted": 0, "angle_from_the_leaving_atom": 83}, {"atoms": "Sn6–O9", "group": "OH", "length_ang": 2.023, "bond_order": 0.61, "charge": -0.95, "hydrogen_bonds_accepted": 0, "angle_from_the_leaving_atom": 92}, {"atoms": "Sn6–Cl10", "group": "Cl", "length_ang": 2.438, "bond_order": 0.65, "charge": -0.51, "hydrogen_bonds_accepted": 0, "angle_from_the_leaving_atom": 91}, {"atoms": "Sn6–O13", "group": "OH₂", "length_ang": 2.183, "bond_order": 0.35, "charge": -0.74, "hydrogen_bonds_accepted": 0, "angle_from_the_leaving_atom": 85}]}, {"point": "saddle 2", "what": "Between the two ends of its descents, Sn6–O5 breaks.", "unstable_mode_per_cm": "58i", "that_mode_mostly_changes": ["O5–Sn6"], "free_energy_at_25_C_kJ_per_mol": {"ωB97M-V": -89.4, "PBE0-D3(BJ)": -70.1, "r²SCAN-D4": -91.0, "LC-ωPBE-D3(BJ)": -82.1, "ωB97M-V in C-PCM": -104.5}, "energy_without_thermal_terms_by_ωB97M-V_kJ_per_mol": -162.2, "centre": "Sn6", "centre's_charge": 1.85, "centre's_neighbours": [{"atoms": "Sn6–O5", "group": "OH(Sn), which leaves", "length_ang": 3.124, "bond_order": 0.05, "charge": -0.9, "hydrogen_bonds_accepted": 1}, {"atoms": "Sn6–O7", "group": "OH₂", "length_ang": 2.19, "bond_order": 0.34, "charge": -0.74, "hydrogen_bonds_accepted": 0, "angle_from_the_leaving_atom": 85}, {"atoms": "Sn6–O8", "group": "OH", "length_ang": 1.986, "bond_order": 0.68, "charge": -0.94, "hydrogen_bonds_accepted": 0, "angle_from_the_leaving_atom": 58}, {"atoms": "Sn6–O9", "group": "OH", "length_ang": 2.02, "bond_order": 0.59, "charge": -0.86, "hydrogen_bonds_accepted": 1, "angle_from_the_leaving_atom": 76}, {"atoms": "Sn6–Cl10", "group": "Cl", "length_ang": 2.452, "bond_order": 0.65, "charge": -0.52, "hydrogen_bonds_accepted": 0, "angle_from_the_leaving_atom": 94}, {"atoms": "Sn6–O13", "group": "OH", "length_ang": 1.994, "bond_order": 0.67, "charge": -0.93, "hydrogen_bonds_accepted": 0, "angle_from_the_leaving_atom": 166}]}, {"point": "the products' complex", "molecules": "SnH₉O₆⁺ + SnH₄O₄Cl⁻", "free_energy_at_25_C_kJ_per_mol": {"ωB97M-V": -102.9, "PBE0-D3(BJ)": -88.4, "r²SCAN-D4": -107.2, "LC-ωPBE-D3(BJ)": -100.0, "ωB97M-V in C-PCM": -112.2}, "energy_without_thermal_terms_by_ωB97M-V_kJ_per_mol": -172.6, "centre": "Sn6", "centre's_charge": 1.87, "centre's_neighbours": [{"atoms": "Sn6–O5", "group": "OH₂(Sn), which leaves", "length_ang": 3.742, "bond_order": 0, "charge": -0.72, "hydrogen_bonds_accepted": 0}, {"atoms": "Sn6–O7", "group": "OH", "length_ang": 2.025, "bond_order": 0.58, "charge": -0.87, "hydrogen_bonds_accepted": 1}, {"atoms": "Sn6–O8", "group": "OH", "length_ang": 2.0, "bond_order": 0.67, "charge": -0.92, "hydrogen_bonds_accepted": 0}, {"atoms": "Sn6–O9", "group": "OH", "length_ang": 2.052, "bond_order": 0.52, "charge": -0.88, "hydrogen_bonds_accepted": 1}, {"atoms": "Sn6–Cl10", "group": "Cl", "length_ang": 2.472, "bond_order": 0.62, "charge": -0.53, "hydrogen_bonds_accepted": 0}, {"atoms": "Sn6–O13", "group": "OH", "length_ang": 2.023, "bond_order": 0.58, "charge": -0.87, "hydrogen_bonds_accepted": 1}]}], "barrier": {"at_25_C_kJ_per_mol": {"ωB97M-V": 46.4, "PBE0-D3(BJ)": 42.4, "r²SCAN-D4": 46.4, "LC-ωPBE-D3(BJ)": 48.4, "ωB97M-V in C-PCM": 42.6}, "range_over_the_methods_kJ_per_mol": 6.0, "that_range_as_percent_of_ωB97M-V's_barrier": 13, "by_ωB97M-V_it_runs": "from intermediate 1 to saddle 2", "its_parts_by_ωB97M-V_kJ_per_mol": {"energy_in_a_vacuum": 17.9, "the_continuum": 23.8, "zero_point_energy": 1.9, "thermal_enthalpy": -2.7, "minus_T_times_entropy": 5.5}, "the_same_rise_by_the_structures'_B3LYP-D4_kJ_per_mol": 44.7}, "rates": [{"celsius": 25, "barrier_by_ωB97M-V_kJ_per_mol": 46.4, "log10_of_the_rate_per_second_with_1_mol_per_L_of_etchant_with_its_parts_together": {"ωB97M-V": 4.7, "PBE0-D3(BJ)": 5.4, "r²SCAN-D4": 4.7, "LC-ωPBE-D3(BJ)": 4.3, "ωB97M-V in C-PCM": 5.3}}, {"celsius": 80, "barrier_by_ωB97M-V_kJ_per_mol": 47.5, "log10_of_the_rate_per_second_with_1_mol_per_L_of_etchant_with_its_parts_together": {"ωB97M-V": 5.8, "PBE0-D3(BJ)": 6.4, "r²SCAN-D4": 5.8, "LC-ωPBE-D3(BJ)": 5.6, "ωB97M-V in C-PCM": 6.4}}], "net_reaction": {"about": "That bond's reaction with the neutral reagent, between separate molecules in the continuum with no explicit water, each at 1 mol/L but for water, which is pure. Against eight measured equilibria, ωB97M-V's net reactions are 28 kJ/mol (109%) too favourable for the four in which HF replaces a borate's OH, and 6 (47%) off on average for the rest.", "smiles": "Cl + [OH][Sn]([OH])([OH])[O][Sn]([OH])([OH])[OH] >> [OH][Sn]([OH])([OH])[Cl] + [OH][Sn]([OH])([OH])[OH]", "free_energy_at_25_C_kJ_per_mol": {"ωB97M-V": -66.0, "PBE0-D3(BJ)": -70.0, "r²SCAN-D4": -65.9, "LC-ωPBE-D3(BJ)": -63.0, "CCSD(T)": -60.8, "ωB97M-V in C-PCM": -59.3}, "energy_without_thermal_terms_by_ωB97M-V_kJ_per_mol": -51.1}, "other_saddles_or_held_points": {"about": "These are the structures' own B3LYP-D4 energies, with no thermal terms, above the reactants' complex. None is on the paths above.", "list": [{"between": ["intermediate 1", "an intermediate with the bond whole, and a new group other than water on the metal"], "is_a_saddle": true, "energy_kJ_per_mol": 9.7, "changing_bonds_ang": ["O–H 1.42", "O–H 1.31", "O–H 1.08", "O–H 1.13"]}, {"between": ["the products' complex", "an intermediate with the bond whole, and a new group other than water on the metal"], "is_a_saddle": true, "energy_kJ_per_mol": 17.6, "changing_bonds_ang": ["O–Sn 2.81"]}, {"between": ["intermediate 1", "an intermediate with the bond whole, and a new group other than water on the metal"], "is_a_saddle": true, "energy_kJ_per_mol": 21.8, "changing_bonds_ang": ["O–H 1.22", "O–H 1.60", "O–H 1.02", "O–H 1.21"]}, {"between": ["the reactants' complex", "an intermediate with the bond whole, and a new group other than water on the metal"], "is_a_saddle": true, "energy_kJ_per_mol": 39.6, "changing_bonds_ang": ["Sn–Cl 3.12"]}]}, "starts_in_the_search": 11754, "series": ["M(OH)₃–OM(OH)₃, in which what changes is the element M", "Sn(OH)₃ bound to a metal through O, in which what changes is the group that leaves", "Sn(OH)₃–OSn(OH)₃ with each etchant"], "structures_ang": {"the separate cluster": ["O -0.421 2.334 -2.634", "Sn 0.180 0.632 -1.827", "O -1.184 -0.805 -1.900", "O 1.748 0.266 -2.974", "O 0.705 0.895 0.064", "Sn 0.072 -0.106 1.635", "O -0.636 1.274 2.857", "O -1.339 -1.302 0.886", "O 1.493 -1.067 2.622", "H -1.204 2.687 -2.177", "H -1.347 -1.128 -0.982", "H 2.152 -0.593 -2.761", "H -0.697 0.946 3.771", "H -1.331 -2.187 1.290", "H 1.810 -1.846 2.132"], "the reactants' complex": ["O 2.039 -2.510 -0.616", "Sn 0.531 -1.599 0.321", "O -0.331 -0.965 -1.560", "O 1.080 -2.314 2.102", "O 1.383 0.306 0.457", "Sn 0.695 2.301 -0.023", "O 0.352 1.479 -1.840", "O 0.130 4.197 -0.447", "O -0.753 1.843 1.309", "Cl -3.262 -1.703 -0.939", "O -0.855 -3.290 -0.018", "O -1.239 -0.676 1.194", "O 2.529 2.820 0.552", "H 2.014 -2.343 -1.572", "H -1.318 -1.077 -1.587", "H 0.499 -1.985 2.806", "H -0.145 2.070 -2.429", "H -0.776 4.229 -0.792", "H -1.476 2.492 1.305", "H -1.765 -2.996 -0.313", "H -0.982 -3.846 0.773", "H 2.330 0.280 0.676", "H -1.151 0.341 1.272", "H -2.054 -0.858 0.659", "H 2.647 3.781 0.469", "H -0.124 0.022 -1.759"], "saddle 1": ["O 0.747 0.342 -3.540", "Sn 0.490 0.744 -1.602", "O 2.343 -0.073 -0.819", "O 1.092 2.649 -1.756", "O 0.090 0.932 0.428", "Sn -0.124 -0.470 2.044", "O -0.263 1.213 3.121", "O -1.006 -1.805 0.772", "O -0.450 -1.620 3.678", "Cl -3.110 0.409 0.934", "O -0.114 -1.328 -1.522", "O -1.671 1.187 -1.714", "O 1.825 -0.834 1.597", "H 1.031 1.138 -4.018", "H 2.228 -0.444 0.135", "H 1.127 3.087 -0.890", "H -0.575 1.004 4.016", "H -1.933 -1.492 0.688", "H -0.672 -2.527 3.413", "H -0.508 -1.608 -0.594", "H -0.767 -1.568 -2.202", "H -0.330 1.782 0.641", "H -2.186 0.916 -0.895", "H -2.150 0.833 -2.485", "H 2.147 -1.687 1.930", "H 2.739 -0.779 -1.359"], "intermediate 1": ["O 0.914 0.253 -3.622", "Sn 0.403 0.525 -1.683", "O 2.084 -0.236 -0.761", "O 0.934 2.477 -1.654", "O -0.426 0.761 0.291", "Sn -0.513 -0.384 2.072", "O -0.370 -1.760 3.541", "O -0.947 -2.014 0.687", "O 0.142 1.166 3.194", "Cl -2.906 0.044 2.265", "O -0.665 -1.234 -1.687", "O -1.633 1.355 -2.346", "O 1.539 -0.953 1.591", "H 1.481 0.977 -3.929", "H 1.831 -0.683 0.627", "H 1.017 2.797 -0.742", "H -1.177 -1.780 4.079", "H -0.414 -2.808 0.863", "H 0.253 1.963 2.652", "H -0.292 -1.880 -2.308", "H -0.824 -1.770 -0.319", "H -0.917 1.595 0.376", "H -1.805 2.265 -2.050", "H -2.397 0.828 -2.054", "H 2.187 -0.568 2.205", "H 2.501 -0.934 -1.290"], "saddle 2": ["O -3.081 -1.460 -0.386", "Sn -1.449 -0.345 -0.858", "O 0.001 1.232 -1.397", "O -1.443 0.720 0.893", "O 0.052 -1.571 -0.232", "Sn 2.329 -0.202 1.411", "O 0.791 1.264 1.940", "O 1.132 -1.570 2.210", "O 2.322 0.789 -0.350", "Cl 4.048 -1.761 0.619", "O -1.378 -0.746 -2.841", "O -2.924 1.284 -1.475", "O 3.425 0.727 2.793", "H 0.116 1.332 -2.357", "H 0.928 1.065 -1.009", "H -2.026 0.301 1.546", "H 1.006 2.182 1.702", "H 0.558 -1.823 1.447", "H 2.914 0.365 -0.993", "H -2.073 -1.382 -3.071", "H -0.137 1.055 1.520", "H 0.378 -2.146 -0.942", "H -3.518 1.036 -2.205", "H -3.496 1.601 -0.755", "H 4.329 0.374 2.827", "H -2.803 -2.322 -0.037"], "the products' complex": ["O 0.952 -0.997 1.296", "Sn -1.225 -1.264 1.351", "O -0.963 -3.261 1.263", "O -1.113 -1.090 3.362", "O -1.074 -1.265 -0.826", "Sn 1.350 1.434 -1.743", "O -0.557 0.897 -2.161", "O 2.192 3.212 -2.105", "O 0.568 2.184 0.000", "Cl 2.176 0.504 -3.879", "O -3.221 -1.268 1.046", "O -1.251 0.895 1.144", "O 2.288 0.005 -0.660", "H 1.446 -0.610 0.488", "H -0.055 -3.503 1.502", "H -1.235 -0.168 3.636", "H -0.674 0.666 -3.098", "H 2.700 3.194 -2.932", "H -0.468 1.408 0.673", "H -0.899 -0.399 -1.333", "H -3.688 -1.180 1.892", "H -0.454 -1.928 -1.174", "H 1.244 2.505 0.617", "H -2.083 1.224 0.764", "H 2.747 -0.653 -1.207", "H 1.297 -0.544 2.083"]}, "run_times": ["search by a learned potential (OrbMol-v2) plus a model of solvation (26 atoms): 1,058 s on 32 vCPUs (AMD EPYC).", "convergence of saddles, with the descents to their ends, by B3LYP-D4 in C-PCM water, in PySCF, 7 runs (26 atoms): 669 to 1,295 s each on 16 vCPUs (AMD EPYC, Intel Xeon).", "relaxation of the lowest candidates by B3LYP-D4 in C-PCM water, in PySCF, 3 runs (26 atoms): 576 to 689 s each on 16 vCPUs (AMD EPYC, Intel Xeon).", "search by a learned potential (OrbMol-v2) plus a model of solvation, 6 runs (11 to 26 atoms): 124 to 1,723 s each on 16 vCPUs (AMD EPYC, Intel Xeon).", "vibrations by B3LYP-D4 in C-PCM water, in PySCF, 5 runs (26 atoms): 565 to 902 s each on 32 vCPUs (AMD EPYC, Intel Xeon).", "def2-TZVPD single points in PySCF, in four functionals in SMD water, and in ωB97M-V also in C-PCM and a vacuum, 9 runs (26 atoms): 656 to 1,020 s each on 8 vCPUs (AMD EPYC, Intel Xeon).", "relaxation of the lowest candidates by B3LYP-D4 in C-PCM water, in PySCF (15 atoms): 288 s on 8 vCPUs (AMD EPYC).", "vibrations by B3LYP-D4 in C-PCM water, in PySCF (15 atoms): 254 s on 16 vCPUs (AMD EPYC).", "relaxation of the lowest candidates by B3LYP-D4 in C-PCM water, in PySCF, 4 runs (2 to 11 atoms): 16 to 324 s each on 4 vCPUs (AMD EPYC, Intel Xeon).", "vibrations by B3LYP-D4 in C-PCM water, in PySCF, 4 runs (2 to 11 atoms): 7 to 170 s each on 4 vCPUs (AMD EPYC, Intel Xeon).", "search by a learned potential (OrbMol-v2) plus a model of solvation, 3 runs (2 to 9 atoms): 9 to 180 s each on 4 vCPUs (AMD EPYC).", "def2-TZVPD single points in PySCF, in four functionals in SMD water, and in ωB97M-V also in C-PCM and a vacuum, 5 runs (2 to 15 atoms): 9 to 378 s each on 4 vCPUs (AMD EPYC)."]}